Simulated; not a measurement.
{"formula": "CaCm2Te4", "space_group": "P2/m", "property": "effective masses", "method": {"name": "r²SCAN+rVV10 without spin–orbit coupling or phonons, as the bare bands' conductivity masses, averaged over each edge's carriers at 300 K", "program": "The DFT code and BoltzTraP2 26.3.1", "known_error": "We have no test on magnets or on f bands, whose masses depend strongly on the functional."}, "notes": ["A carrier's mass is the harmonic mean over directions.", "The distance to the next band is the least at one k-point, among the states within 0.1 eV of the edge.", "The moments are held in their order, which a real crystal may have lost at 300 K. Another order, even of nearly the same energy, can halve or double a heavy mass.", "In reality an actinide's 5f bands are much changed by spin–orbit coupling and by correlation, which are left out, so the figures for any edge that is made of them are only a rough guide.", "The remaining notes are on the crystal's structure and ground state.", "Nearly all the compounds of Cm from which the hull is built are copies of like elements' compounds, so a missing competing phase is likelier than usual.", "Without spin–orbit coupling, a narrow gap in r²SCAN+rVV10 of a compound of Sb, Te, Hg or Tl can be too wide as well as too narrow.", "With spin–orbit coupling a gap in r²SCAN+rVV10 is usually too narrow, so it needn't be nearer the real one than the gap without.", "r²SCAN+rVV10 can choose the wrong magnetic order, or give one to a crystal that really has none."], "values": {"electron_mass_mₑ": 0.45, "electron_masses_by_direction_mₑ": {"along b": 0.31, "along [101]": 0.32, "along [10−1]": 2.5}, "electron_density_of_states_mass_mₑ": 0.63, "effective_density_of_conduction_states_at_300_K_per_cm3": 1.3e+19, "distance_to_the_next_conduction_band_of_its_spin_eV": 0.09, "hole_mass_mₑ": 0.91, "hole_masses_by_direction_mₑ": {"at 18° from the normal to the ab plane": 0.72, "at 18° from a": 1.0, "along b": 1.1}, "hole_density_of_states_mass_mₑ": 1.3, "effective_density_of_valence_states_at_300_K_per_cm3": 3.6e+19, "distance_to_the_next_valence_band_of_its_spin_eV": 0.0}, "structure": {"cell": {"a": 7.623, "b": 4.453, "c": 7.674, "beta": 108.37}, "sites": [["Ca", "1a", 0, 0, 0], ["Cm", "1f", 0, 0.5, 0.5], ["Cm", "1g", 0.5, 0, 0.5], ["Te", "2m", 0.2475, 0, 0.7439], ["Te", "2n", 0.2581, 0.5, 0.2486]], "relaxed_in": "r²SCAN+rVV10", "starting_structure": "a calculated one, made by putting other elements into a structure from the Materials Project or the Crystallography Open Database, with its cell estimated from like compounds, by learned potentials and a fit to DFT's volumes"}, "ground_state": {"method": "r²SCAN+rVV10", "program": "dft", "energy_above_hull_meV_per_atom": 39, "magnetic_order": "antiferromagnetic"}, "notes_on_the_results": {"notes": ["The magnetic cell is twice as large as the crystal's primitive cell. That folds the bands, so the next band can be the same one, brought from another wavevector."]}, "run_times": {"this_property": ["r²SCAN+rVV10 single point with band energies, 6 runs (14 atoms, 105 k-points, spin-polarised): from 5.0 min (bands at 37 k-points) to 25 min (bands at 320 k-points) on 16 vCPUs, summing to 77 min.", "BoltzTraP2, band interpolation and Boltzmann transport (14 atoms, 12 bands, 734 irreducible k-points): 22 s on 4 vCPUs (AMD EPYC).", "Together these used 20 vCPU-hours."]}}